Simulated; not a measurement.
{"material": "amorphous SiO₂/largely crystalline HfO₂ with an oxide layer of 50% In and 50% Li", "family": "dipole layers between amorphous silica and largely crystalline hafnia", "design": {"dopant": "Li", "codopant": "In", "share": 50}, "added_cations_1e14_per_cm2": {"In": 3.63, "Li": 3.63}, "method": "Learned potentials made this structure. NEP89 quenched the two films, and PET-MAD relaxed them, and then, with every mass set to 25 u, melted the middle of the stack at 5000 K, held it at 3200 K for 4.5 ps, cooled it to 1400 K in 9 ps and then to 100 K, and relaxed it. r²SCAN at 500 eV (PAW, Γ point, dipole correction) then relaxed it for up to 12 steps, towards 0.12 eV/Å. Atoms tagged 0 stayed where the potentials put them, and those tagged 2 moved as one body. The undoped stacks' and crystalline oxides' values were calculated beforehand in the DFT code, with the same PAW files. A threshold shift is the vacuum step of a blank, which is the same stack with a layer of HfO₂, less this stack's.", "check_against_measurements": "This method missed its check: for six elements, differences between mean shifts were 0.32 V off, where 0.25 was allowed and predicting no change gives 0.44. That supports a large change's direction, and not its size. The other quantities are unchecked. No measured shift was compared for In. No measured shift was compared for Li.", "limits": "There is no silicon channel, gate metal or fixed charge, and the layer was put at the interface by hand. The potentials have no explicit long-range electrostatics. PET-MAD's energies favour large dipoles more than r²SCAN's do, so it probably exaggerates differences between layers. The slab's free faces can set its gap. The melt's height is fixed by an assumed volume for each oxide, which the added thickness mostly repeats.", "note": "This is one small glass. Its step scatters from glass to glass by 0.6 to 1.2 V, depending on the layer, so only the mean of many is a prediction. A state's shares are as the DFT code divides it among the atoms, and another division would give other shares.", "zero_of_the_shifts": "The blank only adds HfO₂ to HfO₂, which should shift nothing, yet its vacuum step lies 0.26 ± 0.05 V from that of the stack with no layer, for an unknown cause. So the zero of these shifts is unsure by about that much, and those from the blank were mostly more negative than the measured ones.", "threshold_shift_of_all_cells_V": {"mean": -0.662, "standard_error": 0.074, "cells": 127, "mean_from_the_stack_with_no_layer": -0.394}, "r2SCAN": {"vacuum_step_hafnia_less_silica_eV": -1.986, "slab_gap_eV": 3.436, "highest_filled_state_shares": {"O": 0.95, "Si": 0.04, "Hf": 0.0, "In": 0.01, "Li": 0.0}, "lowest_empty_state_shares": {"O": 0.5, "Si": 0.01, "Hf": 0.23, "In": 0.26, "Li": 0.0}, "threshold_shift_V": 0.157, "largest_force_left_eV_per_angstrom": 0.112, "dopants": {"In": {"effective_coordination_number": 5.16, "oxygen_bond_angstrom": 2.132, "share_of_its_oxygens_on_Si": 0.47, "share_of_its_oxygens_on_Hf": 0.58}, "Li": {"effective_coordination_number": 3.22, "oxygen_bond_angstrom": 1.934, "share_of_its_oxygens_on_Si": 0.64, "share_of_its_oxygens_on_Hf": 0.5}}, "Si_O_Si_bridges": 39, "oxygens_on_one_Si": 18, "O_O_bonds": 0}, "structure_from_the_learned_potentials": {"cell_angstrom": [10.5, 10.5, 28.0], "elements": "O O Si O O Si O O O O Si Si O Si O O Si Si Si O Si O O O Si Si O O O O Si Si O O O O Si O O O O O Si O Si Si O Si O O O O Si O O O O O O O O Si O Si Si Si O O Si O O O O O Hf O O O O O O Hf Hf Hf Hf O Hf Hf O O O O O O O Hf O Hf O O O O O O Hf O Hf Hf O O Hf O Hf O O O O O Hf Hf Hf O O Hf O O O Hf O O O Hf Hf O O Hf O O O O Hf Hf O O In O O O In O In In O Li O Li Li O O Li", "tags": "1001110011011110011100101001010001101000000101000011000101100111111101012112212121111221111122222121122112221122212211111111222211122122121122221111111111111111", "positions_angstrom": [[7.451, 5.985, 10.953], [4.109, 6.675, 7.369], [1.584, 4.051, 7.893], [7.036, 9.406, 13.1], [8.268, 4.959, 13.348], [0.834, 5.572, 10.467], [2.352, 7.379, 5.616], [8.678, 5.124, 7.51], [4.418, 2.194, 10.122], [8.896, 3.484, 9.617], [1.629, 8.667, 6.337], [8.636, 5.912, 12.075], [1.236, 0.953, 12.183], [1.506, 8.226, 9.539], [4.044, 0.668, 17.076], [1.655, 8.47, 7.963], [7.398, 9.168, 8.426], [2.918, 6.677, 14.433], [8.63, 8.904, 13.291], [3.911, 3.462, 12.516], [3.836, 0.393, 6.194], [2.869, 3.189, 7.425], [3.412, 7.39, 12.985], [0.127, 3.354, 7.728], [3.356, 6.843, 11.448], [7.943, 5.652, 6.146], [7.91, 9.407, 5.326], [0.773, 9.419, 10.37], [6.96, 10.434, 7.505], [2.11, 5.76, 11.492], [5.672, 6.67, 7.789], [6.789, 10.482, 5.885], [5.194, 10.15, 5.644], [2.343, 0.793, 9.706], [5.802, 2.676, 15.275], [5.534, 3.272, 6.551], [1.088, 0.537, 10.643], [0.074, 8.82, 5.849], [6.182, 8.06, 8.485], [6.534, 6.389, 6.458], [7.602, 4.289, 5.273], [2.514, 9.981, 5.942], [3.943, 3.288, 6.195], [4.793, 10.123, 10.114], [9.007, 8.393, 6.051], [1.718, 1.425, 15.5], [3.984, 0.674, 7.8], [2.973, 6.073, 6.363], [8.116, 2.613, 7.176], [3.692, 1.853, 5.441], [10.034, 5.354, 11.405], [1.456, 4.408, 9.511], [9.042, 3.619, 8.024], [3.614, 4.779, 5.541], [7.008, 1.477, 5.24], [4.781, 6.216, 11.03], [8.846, 6.849, 5.499], [0.547, 6.93, 9.659], [7.664, 1.504, 10.718], [8.65, 8.45, 7.65], [5.913, 5.393, 8.757], [3.944, 0.787, 9.427], [10.209, 1.173, 10.022], [9.057, 2.212, 10.631], [4.98, 2.722, 11.553], [6.047, 5.357, 10.421], [2.904, 7.906, 10.31], [6.028, 3.885, 11.078], [7.038, 2.917, 6.01], [7.807, 9.392, 9.937], [1.665, 5.462, 7.115], [1.091, 0.034, 14.94], [0.457, 5.989, 22.753], [2.467, 5.132, 14.212], [7.965, 4.433, 18.593], [8.097, 7.73, 20.745], [5.377, 0.734, 20.94], [0.419, 2.434, 15.09], [8.142, 2.478, 22.699], [4.088, 9.54, 19.161], [0.452, 2.489, 22.758], [5.392, 9.7, 17.344], [2.994, 7.754, 18.599], [7.66, 3.864, 14.877], [2.673, 4.421, 18.586], [0.45, 9.491, 22.76], [6.85, 4.229, 22.326], [8.512, 7.718, 18.542], [9.439, 9.468, 19.199], [7.084, 6.301, 18.011], [9.392, 0.726, 17.049], [4.643, 7.805, 17.405], [8.097, 4.227, 20.741], [8.142, 9.475, 22.705], [5.376, 4.234, 20.936], [1.599, 7.74, 22.331], [0.127, 0.737, 20.942], [10.193, 2.555, 17.116], [2.847, 7.746, 20.744], [1.849, 6.233, 18.134], [9.39, 10.121, 12.507], [8.097, 0.726, 20.746], [5.376, 7.738, 20.938], [7.171, 9.206, 18.144], [5.006, 2.427, 17.292], [0.125, 7.739, 20.944], [4.261, 2.485, 21.225], [6.848, 7.73, 22.329], [5.591, 1.458, 12.443], [3.86, 4.239, 16.845], [1.597, 0.739, 22.334], [8.146, 5.974, 22.699], [9.513, 2.484, 21.228], [4.168, 5.898, 19.071], [5.7, 2.483, 22.753], [2.893, 9.491, 22.704], [3.087, 1.971, 14.964], [9.0, 2.539, 18.951], [5.294, 5.856, 17.045], [0.463, 8.787, 15.964], [10.12, 1.272, 13.417], [9.836, 7.592, 17.113], [1.518, 1.504, 17.137], [8.223, 0.495, 18.579], [2.848, 4.237, 20.74], [2.898, 5.989, 22.695], [2.895, 2.492, 22.702], [9.515, 5.983, 21.227], [8.739, 3.98, 16.636], [6.146, 3.933, 18.081], [0.846, 3.845, 18.093], [9.511, 9.486, 21.231], [6.846, 0.729, 22.331], [6.452, 1.129, 17.833], [5.704, 5.983, 22.75], [4.265, 5.986, 21.222], [9.28, 8.895, 14.765], [0.127, 4.234, 20.942], [9.342, 5.882, 19.141], [1.769, 9.144, 17.703], [1.602, 4.237, 22.329], [4.26, 9.487, 21.229], [5.7, 9.482, 22.757], [2.848, 0.743, 20.747], [2.606, 0.512, 18.602], [6.369, 5.187, 15.504], [5.739, 9.735, 15.422], [4.3, 6.642, 15.269], [6.433, 0.779, 14.276], [8.841, 7.46, 12.567], [3.997, 3.774, 14.581], [6.498, 10.411, 11.178], [1.707, 7.559, 15.084], [9.422, 9.756, 10.588], [9.648, 2.635, 12.089], [0.154, 5.862, 17.693], [2.191, 4.203, 12.562], [8.228, 1.881, 14.346], [3.762, 2.556, 18.991], [5.398, 8.146, 14.372]]}, "structure_after_r2SCAN": {"cell_angstrom": [10.5, 10.5, 28.0], "elements": "O O Si O O Si O O O O Si Si O Si O O Si Si Si O Si O O O Si Si O O O O Si Si O O O O Si O O O O O Si O Si Si O Si O O O O Si O O O O O O O O Si O Si Si Si O O Si O O O O O Hf O O O O O O Hf Hf Hf Hf O Hf Hf O O O O O O O Hf O Hf O O O O O O Hf O Hf Hf O O Hf O Hf O O O O O Hf Hf Hf O O Hf O O O Hf O O O Hf Hf O O Hf O O O O Hf Hf O O In O O O In O In In O Li O Li Li O O Li", "tags": "1001110011011110011100101001010001101000000101000011000101100111111101012112212121111221111122222121122112221122212211111111222211122122121122221111111111111111", "positions_angstrom": [[7.494, 6.032, 10.89], [4.109, 6.675, 7.369], [1.584, 4.051, 7.893], [6.977, 9.406, 12.968], [8.228, 4.971, 13.277], [0.847, 5.602, 10.459], [2.352, 7.379, 5.616], [8.678, 5.124, 7.51], [4.503, 2.252, 10.005], [8.879, 3.529, 9.609], [1.629, 8.667, 6.337], [8.652, 5.925, 12.029], [1.168, 1.064, 12.105], [1.529, 8.256, 9.533], [3.928, 0.668, 16.858], [1.655, 8.47, 7.963], [7.398, 9.168, 8.426], [2.835, 6.727, 14.308], [8.573, 8.946, 13.148], [3.886, 3.483, 12.371], [3.836, 0.393, 6.194], [2.869, 3.189, 7.425], [3.441, 7.454, 12.907], [0.127, 3.354, 7.728], [3.389, 6.855, 11.387], [7.943, 5.652, 6.146], [7.91, 9.407, 5.326], [0.846, 9.497, 10.325], [6.96, 10.434, 7.505], [2.145, 5.784, 11.452], [5.672, 6.67, 7.789], [6.789, 10.482, 5.885], [5.194, 10.15, 5.644], [2.301, 1.013, 9.658], [5.757, 2.55, 15.171], [5.534, 3.272, 6.551], [1.056, 0.633, 10.565], [0.074, 8.82, 5.849], [6.182, 8.06, 8.485], [6.534, 6.389, 6.458], [7.602, 4.289, 5.273], [2.514, 9.981, 5.942], [3.943, 3.288, 6.195], [4.634, 10.157, 10.166], [9.007, 8.393, 6.051], [1.692, 1.518, 15.311], [3.984, 0.674, 7.8], [2.973, 6.073, 6.363], [8.116, 2.613, 7.176], [3.692, 1.853, 5.441], [10.067, 5.354, 11.416], [1.45, 4.437, 9.502], [9.042, 3.619, 8.024], [3.614, 4.779, 5.541], [7.008, 1.477, 5.24], [4.829, 6.244, 11.017], [8.846, 6.849, 5.499], [0.541, 6.987, 9.705], [7.539, 1.514, 10.452], [8.65, 8.45, 7.65], [5.913, 5.393, 8.757], [3.9, 0.855, 9.404], [10.137, 1.178, 9.946], [8.948, 2.192, 10.537], [5.007, 2.76, 11.462], [6.088, 5.382, 10.401], [2.941, 7.909, 10.249], [6.088, 3.926, 11.089], [7.038, 2.917, 6.01], [7.792, 9.371, 9.939], [1.665, 5.462, 7.115], [1.099, 0.097, 14.782], [0.304, 6.002, 22.526], [2.45, 5.178, 14.082], [7.858, 4.437, 18.364], [7.944, 7.743, 20.518], [5.223, 0.748, 20.713], [0.352, 2.478, 14.9], [7.988, 2.491, 22.472], [3.953, 9.571, 18.95], [0.298, 2.502, 22.532], [5.287, 9.705, 17.158], [2.884, 7.761, 18.389], [7.527, 3.804, 14.692], [2.54, 4.426, 18.356], [0.296, 9.504, 22.533], [6.696, 4.242, 22.099], [8.422, 7.729, 18.269], [9.328, 9.469, 18.977], [7.028, 6.293, 17.64], [9.346, 0.734, 16.849], [4.606, 7.809, 17.331], [7.944, 4.24, 20.514], [7.988, 9.488, 22.478], [5.223, 4.247, 20.709], [1.446, 7.753, 22.104], [-0.027, 0.75, 20.716], [10.094, 2.591, 16.886], [2.694, 7.759, 20.517], [1.758, 6.258, 17.86], [9.332, 10.123, 12.312], [7.944, 0.739, 20.52], [5.223, 7.75, 20.711], [7.118, 9.224, 17.84], [4.895, 2.42, 17.096], [-0.029, 7.752, 20.717], [4.108, 2.498, 20.999], [6.694, 7.743, 22.102], [5.603, 1.501, 12.356], [3.746, 4.241, 16.682], [1.444, 0.752, 22.107], [7.993, 5.987, 22.473], [9.359, 2.497, 21.001], [4.034, 5.895, 18.86], [5.547, 2.496, 22.526], [2.739, 9.504, 22.477], [3.042, 2.134, 14.813], [8.887, 2.553, 18.725], [5.176, 5.863, 16.859], [0.404, 8.862, 15.781], [10.031, 1.232, 13.316], [9.762, 7.613, 16.867], [1.444, 1.601, 16.949], [8.132, 0.503, 18.348], [2.695, 4.25, 20.513], [2.744, 6.002, 22.468], [2.742, 2.505, 22.475], [9.361, 5.996, 21.0], [8.6, 3.988, 16.409], [6.033, 3.959, 17.888], [0.688, 3.911, 17.878], [9.357, 9.499, 21.004], [6.693, 0.742, 22.104], [6.322, 1.119, 17.686], [5.551, 5.996, 22.523], [4.111, 5.999, 20.995], [9.207, 9.11, 14.625], [-0.027, 4.247, 20.715], [9.213, 5.903, 18.914], [1.668, 9.175, 17.494], [1.449, 4.25, 22.102], [4.107, 9.5, 21.002], [5.546, 9.495, 22.53], [2.694, 0.756, 20.52], [2.489, 0.537, 18.379], [6.001, 5.011, 15.161], [5.569, 9.67, 15.234], [4.162, 6.766, 15.218], [6.359, 0.722, 14.173], [8.853, 7.459, 12.561], [4.078, 3.892, 14.41], [6.432, 10.433, 11.071], [1.588, 7.614, 14.864], [9.451, 9.753, 10.438], [9.456, 2.576, 12.025], [0.05, 5.883, 17.436], [2.151, 4.163, 12.496], [8.145, 1.862, 14.258], [3.632, 2.564, 18.799], [5.155, 8.189, 14.114]]}, "run_times": ["melt and quench of 2 cells with the learned potential PET-MAD, 64 runs (160 atoms): 4,083 to 8,524 s each on 4 vCPUs (AMD EPYC).", "r²SCAN relaxation, 127 runs (160 atoms): 105 to 904 s each on 16 vCPUs (AMD EPYC, Intel Xeon).", "HSE06 single point, 4 runs (160 atoms): 442 to 1,433 s each on 16 vCPUs (AMD EPYC, Intel Xeon)."]}